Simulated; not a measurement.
{"formula": "LaWFe11", "space_group": "Imm2", "property": "Bader charges", "method": {"name": "r²SCAN, with Bader's analysis of the density", "program": "our DFT code", "known_error": "In our tests on over 100 crystals, our DFT code's and VASP's mean charges of an element differed by 0.01 e in the median, and by about 0.3 e at most, in perchlorates, where our DFT code's match a calculation with all the electrons."}, "notes": ["Sites are numbered by element in the order of the structure's list, and are given only where an element's atoms differ by 0.05 e or more.", "A Bader charge is not an oxidation state: in a salt it's usually smaller, and in an alloy it also counts how the atoms share the space.", "Our own script averages the atoms' charges, and gives any maximum of the density on a bond between two like atoms of a non-metal or metalloid to those atoms.", "Electrons between the atoms, as in an electride, count as an atom's unless the density has a maximum there.", "The values leave out spin–orbit coupling.", "The remaining notes are on the crystal's structure and ground state.", "r²SCAN puts the magnetic metals Cr, Fe and Co too low in energy beside many of their compounds, so one that has been made can seem unstable, most of all where that element is among its competing phases.", "The magnetic orders were compared without spin–orbit coupling, which is strong on W, and can change which is lowest.", "r²SCAN can give a metal moments that are too large, or that the real one lacks, and can choose the wrong order."], "values": {"mean_charges_e": {"La": 1.37, "W": 0.15, "Fe": -0.14}, "charges_of_unlike_sites_e": {"Fe1": -0.03, "Fe2": -0.16, "Fe3": -0.24, "Fe4": -0.15, "Fe5": 0.09, "Fe6": -0.24}, "mean_basin_volumes_Å3": {"La": 19.6, "W": 16.9, "Fe": 13.0}}, "structure": {"cell": {"a": 4.777, "b": 8.656, "c": 8.705}, "sites": [["La", "2a", 0, 0, 0], ["W", "2a", 0, 0, 0.3716], ["Fe", "2a", 0, 0, 0.6486], ["Fe", "2b", 0, 0.5, 0.267], ["Fe", "2b", 0, 0.5, 0.7436], ["Fe", "4d", 0, 0.2739, 0.5099], ["Fe", "4d", 0, 0.3587, 0.0086], ["Fe", "8e", 0.2489, 0.2494, 0.7566]], "relaxed_in": "r²SCAN", "starting_structure": "a guess, made by putting other elements into another crystal's structure, and relaxing or resizing it with learned potentials"}, "ground_state": {"method": "r²SCAN", "program": "our DFT code", "energy_above_hull_meV_per_atom": 117, "magnetic_order": "ferrimagnetic"}, "run_times": {"this_property": ["Our DFT code, r²SCAN single point with Bader charges (13 atoms, 540 k-points, spin-polarised): 1.7 min on 16 vCPUs (AMD EPYC)."]}}